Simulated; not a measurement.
{"formula": "TiCoAl2", "space_group": "P4/mmm", "property": "altermagnetism and spin splitting", "method": {"name": "r²SCAN", "program": "dft", "known_error": "Its classing of a given order agreed with a second analysis for all 137 antiferromagnets in our tests, so it is as sure as the calculated order and structure."}, "notes": ["The remaining notes are on the crystal's structure and ground state.", "r²SCAN puts the magnetic metals Cr, Fe and Co too low in energy beside many of their compounds, so one that has been made can seem unstable, most of all where that element is among its competing phases.", "r²SCAN can give a metal moments that are too large, or that the real one lacks, and can choose the wrong order."], "caution": "The crystal's structure or ground state is in some doubt; see the notes after the results.", "values": {"is_altermagnet": false, "largest_spin_moment_within_a_sphere_μB": 0.8}, "structure": {"cell": {"a": 2.837, "c": 6.85}, "sites": [["Ti", "1a", 0, 0, 0], ["Co", "1b", 0, 0, 0.5], ["Al", "2h", 0.5, 0.5, 0.2938]], "relaxed_in": "r²SCAN", "starting_structure": "a calculated one from the Alexandria database"}, "ground_state": {"method": "r²SCAN", "program": "dft", "energy_above_hull_meV_per_atom": 51, "magnetic_order": "antiferromagnetic", "kind_of_order_is_decided_in_this_method": false}, "notes_on_the_results": {"notes": ["In the calculated order, spins are opposed in half of the Co–Co pairs at 2.84 Å and in half of the Ti–Ti pairs at 2.84 Å. The real crystal's pattern can be another.", "It isn't an altermagnet, since a translation takes one spin's atoms to the other's, which makes the two spins' bands the same at every k-point. None of the orders that were searched is one.", "The remaining notes are on the crystal's structure and ground state.", "The magnetic order is undecided, since the lowest states are too close to rank with confidence.", "In its magnetic order, a distortion strains the crystal by up to 0.9%, which is averaged out in the structure that is given."]}}